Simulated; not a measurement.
{"formula": "TiPt3Zn2", "space_group": "P-3m1", "property": "relaxed structure and formation energy", "method": {"name": "r²SCAN", "program": "our DFT code", "known_error": "On alloys and other crystals with few anions or none in our tests, it missed measured formation enthalpies by 0.05 eV per atom and volumes by 1.5% on average. Its competing phases and elements may have used any of our builds. Put on one zero, their energies agreed within 0.13 meV per atom in nine of ten, but about one magnetic run in fifty ended in another state."}, "notes": ["A learned potential took the relaxation's first steps, and DFT finished it. No distortion of lower symmetry was looked for, except any that an order of spins or orbitals brings, so the crystal may be unstable against one.", "The values with spin–orbit coupling rest on a further run, with no atom moved. All the others leave it out. In our tests on six compounds, our DFT code and VASP differed by 0.01 eV per atom on average in the coupling's effect on the formation energy.", "The hull is built from a list of measured and predicted phases of these elements, in the same method. Most of those were relaxed by a learned potential and then loosely by DFT, which in a few left the potential's cell as it was.", "In our tests the cohesive energies of 22 transition metals missed by 0.4 eV per atom on average, and a compound carries its elements' errors in proportion.", "The states at the Fermi level are averaged over about 0.1 eV.", "A label such as Pt1 counts that element's sites, in the structure's order.", "The formation energy is relative to ω-Ti (lower in r²SCAN than its usual form), fcc Pt and hcp Zn.", "Our list of phases has no other structure of this formula, so none was compared."], "values": {"formation_energy_eV_per_atom": -0.73, "energy_above_hull_meV_per_atom": 84, "cohesive_energy_eV_per_atom": 4.84, "band_gap_eV": 0.0, "states_at_fermi_level_per_eV_per_atom": 0.53, "unenhanced_sommerfeld_coefficient_mJ_per_K2_per_mol_of_atoms": 1.25, "density_g_per_cm3": 14.38, "volume_Å3_per_atom": 14.7, "magnetic_order": "none", "formation_energy_with_spin_orbit_eV_per_atom": -0.703, "band_gap_with_spin_orbit_eV": 0.0, "states_at_fermi_level_with_spin_orbit_per_eV_per_atom": 0.55, "dimensions_of_bonding": 3, "is_polar": false, "nearest_neighbours_Å": {"Ti–Pt": 2.62, "Pt–Zn": 2.65}, "neighbours": {"Ti": "8 Pt at 2.62 to 2.72 Å and 6 Zn (3 at 3.08 and 3 at 3.10 Å)", "Pt1": "5 Zn (1 at 2.65 and 4 at 2.68 Å), 3 Ti at 2.67 Å and 6 Pt (3 at 3.07 and 3 at 3.08 Å)", "Pt2": "1 Ti at 2.62 Å, 7 Zn (4 at 2.66 and 3 at 2.68 Å) and 6 Pt (3 at 3.07 and 3 at 3.11 Å)", "Pt3": "4 Zn (1 at 2.66 and 3 at 2.68 Å), 4 Ti (3 at 2.68 and 1 at 2.72 Å) and 6 Pt (3 at 3.08 and 3 at 3.11 Å)", "Zn1": "8 Pt at 2.68 Å and 6 Ti at 3.10 Å", "Zn2": "8 Pt (2 at 2.65 and 6 at 2.68 Å) and 6 Zn at 3.08 Å", "Zn3": "8 Pt (5 at 2.66 and 3 at 2.68 Å), 3 Zn at 3.08 Å and 3 Ti at 3.08 Å"}, "lowest_mixture_of_other_formulas": [{"formula": "TiPt2Zn", "space_group": "I4/mmm", "share_of_atoms": 0.667, "formation_energy_eV_per_atom": -0.906, "structure_is_from": "our own calculations"}, {"formula": "PtZn", "space_group": "P4/mmm", "share_of_atoms": 0.333, "formation_energy_eV_per_atom": -0.632, "structure_is_from": "the Materials Project"}], "energy_above_that_mixture_meV_per_atom": 84}, "structure": {"cell": {"a": 4.372, "c": 10.657}, "sites": [["Ti", "2d", "1/3", "2/3", 0.1694], ["Pt", "2c", 0, 0, 0.2513], ["Pt", "2d", "1/3", "2/3", 0.4152], ["Pt", "2d", "1/3", "2/3", 0.9145], ["Zn", "1a", 0, 0, 0], ["Zn", "1b", 0, 0, 0.5], ["Zn", "2d", "1/3", "2/3", 0.6649]], "relaxed_in": "r²SCAN", "before_relaxation": {"source": "a guess, made by putting other elements into a known structure and scaling its cell", "space_group": "P-3m1", "cell": {"a": 4.392, "c": 10.73}, "sites": [["Ti", "2d", "1/3", "2/3", 0.1692], ["Pt", "2c", 0, 0, 0.2536], ["Pt", "2d", "1/3", "2/3", 0.4151], ["Pt", "2d", "1/3", "2/3", 0.9163], ["Zn", "1a", 0, 0, 0], ["Zn", "1b", 0, 0, 0.5], ["Zn", "2d", "1/3", "2/3", 0.6658]]}}, "notes_on_the_results": {"notes": ["No lower state came from starting with parallel or opposed spins."]}, "run_times": {"relaxation_and_ground_state": ["The learned potential PET-MAD, first guess at the structure, which DFT may not use (12 atoms): 13 s on 4 vCPUs (AMD EPYC).", "Our DFT code, r²SCAN single point, 8 runs (12 atoms): from 11 s (243 k-points, light settings) to 34 s (243 k-points, spin-polarised, light settings) on 4 vCPUs (Intel Xeon), summing to 2.9 min.", "Our DFT code, r²SCAN single point, 4 runs (24 atoms, 128 k-points, spin-polarised, light settings): 14 to 48 s each on 16 vCPUs, summing to 94 s.", "Our DFT code, r²SCAN relaxation (12 atoms, 243 k-points, 5 steps): 10 s on 16 vCPUs (Intel Xeon).", "Our DFT code, r²SCAN single point with band energies (12 atoms, 243 k-points, bands at 139 k-points): 23 s on 16 vCPUs (Intel Xeon).", "Our DFT code, r²SCAN single point with density of states (12 atoms, 144 k-points, 1,152-point k-mesh for the density of states): 14 s on 16 vCPUs (Intel Xeon).", "Our DFT code, r²SCAN+SOC single point with density of states (12 atoms, 144 k-points, 1,152-point k-mesh for the density of states): 40 s on 16 vCPUs (Intel Xeon).", "Together these used 61 vCPU-minutes."]}}